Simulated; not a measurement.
{"formula": "YAlO3", "space_group": "Pnma", "property": "orbital make-up of the electronic states", "method": {"name": "r²SCAN, with Löwdin's projections of the states", "program": "our DFT code", "known_error": "In our tests on 61 crystals, our DFT code and VASP agreed within 0.05 eV on a centre and 1 point on a share nine times in ten, but another choice of orbitals often changes a share by 10 to 60% of itself, and typically moves a centre by 0.1 eV, or by 0.3 for an early metal's d and 0.7 for a metal's p."}, "notes": ["Our DFT code projects the states on free atoms' orbitals, made orthogonal by Löwdin's method, and our own script averages over energy, so counts and shares are approximate.", "A shell's centre is the mean energy of the middle 80% of its filled states, over all its element's atoms, and its marks are the means around their 10% and 90% points. Its count includes its share of the bonds, so a formally empty shell has one too.", "What a shell has below the lowest energy that is counted, as in the 2s bands of N, O and F, is left out, so its count can be short.", "Energies are from the valence-band top, and states are counted down to −12 eV. A shell may have gaps between its marks, so its centre is a mean and needn't be a level. Weight in a distant band can pull a mark far out, and the centre too.", "The shares of the highest filled and the lowest empty state are means over any states that are degenerate with them. Those within 0.3 eV can differ, since a flatter band nearby can outweigh that state.", "The rest of the states lies in shells that aren't named, such as most elements' outer s, or in no orbital, as between the atoms. Most metals' empty p shells aren't projected on, so their neighbours' counts and shares take in part of that weight.", "The d shell of Y is wide enough to take in part of the neighbours' states, so its weight in the filled states can be too high.", "The remaining notes are on the crystal's structure and ground state.", "The gap in r²SCAN is typically 20 to 30% too narrow, by our tests."], "structure": {"cell": {"a": 5.326, "b": 7.378, "c": 5.18}, "sites": [["Y", "4c", 0.0528, 0.25, 0.4879], ["Al", "4a", 0, 0, 0], ["O", "4c", 0.4783, 0.25, 0.584], ["O", "8d", 0.2066, 0.5443, 0.7063]], "relaxed_in": "r²SCAN", "starting_structure": "a calculated one from the Materials Project"}, "values": {"filled_shells": {"Y 4d": {"electrons_per_atom": 1.2, "centre_eV": -2.55, "lower_mark_eV": -4.8, "upper_mark_eV": -0.7}, "Al 3p": {"electrons_per_atom": 0.7, "centre_eV": -3.68, "lower_mark_eV": -5.2, "upper_mark_eV": -1.9}, "O 2p": {"electrons_per_atom": 5.1, "centre_eV": -2.05, "lower_mark_eV": -4.6, "upper_mark_eV": -0.4}}, "shares_within_0.3_eV_of_the_valence_band_top_percent": {"O 2p": 95, "Y 4d": 2, "the rest": 2}, "shares_within_0.3_eV_of_the_conduction_band_bottom_percent": {"Y 4d": 85, "O 2p": 7, "Al 3p": 1, "the rest": 7}, "shares_of_the_highest_filled_state_percent": {"O 2p": 97, "Y 4d": 1, "the rest": 2}, "shares_of_the_lowest_empty_state_percent": {"Y 4d": 83, "O 2p": 9, "the rest": 7}}, "ground_state": {"method": "r²SCAN", "program": "our DFT code", "energy_above_hull_meV_per_atom": 0, "magnetic_order": "none"}, "run_times": {"this_property": ["Our DFT code, r²SCAN single point with density of states (20 atoms, 100 k-points, 968-point k-mesh for the density of states): 24 s on 16 vCPUs (Intel Xeon)."]}}